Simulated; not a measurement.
{"property": "capture of carriers at a defect's level", "host": "zinc-blende AlAs", "formula": "AlAs", "space_group": "F-43m", "defect": "a vacancy of Al", "symbol": "v_Al", "level": "(-1/-2)", "series": ["Capture at the levels of v_Al in zinc-blende AlAs", "Capture at the (-1/-2) level of v_Al in zinc-blende AlAs, alone and with a neighbouring defect", "Capture at the (-1/-2) level of defects on a site of Al in zinc-blende AlAs", "Capture at the (-1/-2) level of a vacancy on a cation's site, in several hosts"], "method": "Every value is calculated by DFT, and not measured, in our plane-wave PAW DFT code. Each is under its method's name: the screened hybrid HSE06; DD-r²SCAN, which is r²SCAN with a share of 1/ε∞ = 0.121 of unscreened exact exchange; the middle-range hybrid HISS; or plain r²SCAN, whose gap is too narrow. The cell has 216 sites, on r²SCAN's lattice, with a shifted 2×2×2 k-mesh and smooth cutoffs centred on 300 eV (HSE06 and HISS) and 360 eV (DD-r²SCAN and r²SCAN). The defect's runs and the band edges take large frozen cores for As. Each charge's start came from a search of many sites, shapes and spins in r²SCAN and HSE06, on an earlier build. HSE06 relaxed those starts. To find two states that a downhill path joins, one charge's structure is then given the other charge and relaxed. Each method relaxed both states at those spins, and followed each along the line through the minima, with closed shells kept unpolarised. Lower electronic states were searched for at both minima's structures, and not at the other points. The points take a looser SCF tolerance than the default, which moved a test's energy by under 0.2 meV. Where the carrier leaves its orbital on the defect, the difference of the two curves is extended as a straight line. Levels have Kumagai and Oba's correction (Phys. Rev. B 89, 195205), and count from that method's own band edges. The ions beyond the cell are added, as a second vibration that a point charge displaces, to the relaxation energies, Huang–Rhys factors, light, barriers and cross-sections. Cross-sections follow Alkauskas, Yan and Van de Walle (Phys. Rev. B 90, 075202), on each method's anharmonic curves. All take HSE06's electron–phonon coupling with the bands within 26 meV of the edge, uncorrected for the cell's charge, and a point charge's Sommerfeld factor at HSE06's harmonic mean mass. That analysis is by our own code. There is no spin–orbit coupling, dispersion term, vibrational entropy or narrowing of the gap by vibrations.", "lab_check": {"result": "This kind missed most of the marks that were set before it was compared with measurements. Only its levels passed. The figures are HSE06's, mostly for Si, Ge and GaN, and no gate oxide or silicon nitride was checked.", "levels": "Passed in HSE06 and DD-r²SCAN, and missed in the other two. 55 of 57 were found, and missed by 0.13 eV on average (10% of the gap), and by up to 0.67. DD-r²SCAN's missed by 0.13, HISS's by 0.18 and r²SCAN's by 0.28. Differences within a host missed by 0.14 eV, which is 90% of their mean size, though those over 0.2 eV had the right sign in 93% of pairs. The only three in oxides (Ga₂O₃ and ZnO) were all about 0.4 eV too shallow (34 to 71% of their depth). HSE06's gaps of GaN and AlN are 8% too narrow, and the other hybrids' 5 to 16% too wide. Oxides' gaps may be further off.", "relaxation_energies": "Missed. 20 were too large by 0.17 eV on average (53% of the measured mean), as an offset and not a factor, and the other hybrids' were larger still. In GaN about 0.07 eV of that comes from how the measured ones are defined. Changes within a host were good to 28%, and those over 0.1 eV had the right sign in 96% of pairs. Ten phonon energies were 37% too low, largely as they leave out the ions beyond the cell.", "light": "Missed. All 16 energies were too low, by 0.45 eV on average (17%; DD-r²SCAN's missed by 12% and HISS's by 11%) and by up to 1.3 in ZnO, though changes over 0.2 eV within a host all had the right sign. Ten widths in GaN were within 11% on average, but their order was unreliable.", "cross_sections": "Missed badly. 30 of 44 got a value. The 16 that release under three times their relaxation energy were off by a median factor of 10, and by up to 10⁵. The other 14 were off by a median factor of about 6,000, and by up to 10¹⁰ or more, nearly all too low, as were all 7 at attractive centres.", "barriers": "Missed. The cross-sections' own had a value for only 11, which missed by 0.02 eV on average, or as much as their size. Of the 16 classical barriers on the curves, 8 were under 0.1 eV, and the rest were 0.12 to 2.3 eV. So a high barrier or a small cross-section here doesn't show that the real capture is slow."}, "known_error": "A random sample, of 69 levels of 25 defects, was repeated in HSE06 in a cell about twice as large, at one k-point. In gaps over 2 eV the levels moved by 0.3% of the gap on average, the relaxation energies by 1.5% of their mean and the barriers by 5% of theirs. In narrower gaps those were 1.3%, 7% and 27%, the last mostly in a few cases. Cross-sections typically moved under twofold, but at worst by over 10⁵ (in Ge). By the later, fuller set of those repeats, about one in nine distances between the minima, and one in seven Huang–Rhys factors, moved by 10% or more. Searching 26 crossings in all coordinates changed their barriers by about 20% of their mean, and lowered 5 by over 0.1 eV. In a small cell, VASP's HSE06 repeated 172 sums of the two relaxation energies to 0.3% of their mean in the wider gaps, and to 0.5% in the narrower. In one more it ended in another electronic state, and was 55% higher. A barrier that rests on an extended curve is rough. Searching 61 defects again, with three times the random moves, found a lower state at 7 of their 183 stable charges (4%).", "definitions": "Q is the mass-weighted distance along the straight line from the higher charge's minimum (x = 0) to the lower's (x = 1). A charge's relaxation energy is its energy at the other's structure above its own minimum. Its phonon energy is from the cell's curvature along Q about that minimum, and its Huang–Rhys factor counts the phonons in its relaxation. A barrier on the curves is the least classical energy at which the two states meet, with the carrier at its band's edge. Tunnelling or a crossing off the line can make a real activation energy far lower, and a repulsive centre's field adds to it. Marcus's is (released − λ)²/4λ, for the mean relaxation energy λ, where the two are within twofold. A capture is inverted if it releases more than the final charge's relaxation energy. Light's energies are vertical ones, between the level and that band's edge. They're given where they lie in the gap and both charges keep the carrier on the defect, and don't show that it glows. A width is at half height, for a Gaussian. It takes one vibration along the line for all those in the cell, and so is narrower than they would give wherever soft and stiff ones both take part. A cross-section is for direct capture by many phonons alone, into one final structure, and is the coefficient over √(3kT/m), with the density-of-states mass. It leaves out capture through excited or hydrogen-like states, other vibrations, Auger capture and light, so a real one can be far larger. The carrier is taken to be in its band, though many oxides trap holes by themselves. A host's atom between the sites, with an empty site beside it, has sometimes just swung aside by about 1 Å, with its bonds whole. A small v is a vacancy.", "notes_with_values_in_HSE06_unless_they_name_another_method": ["Some of these results are doubtful; see the notes after them."], "band_gap_eV": {"HSE06": 2.08, "DD-r²SCAN": 2.35, "HISS": 2.38, "r²SCAN": 1.81}, "level_above_valence_band_eV": {"HSE06": 1.04, "DD-r²SCAN": 1.17, "HISS": 1.29, "r²SCAN": 0.87}, "distance_between_the_minima_u½Å": {"HSE06": 3.5, "DD-r²SCAN": 3.43, "HISS": 3.64, "r²SCAN": 2.99}, "longest_move_of_an_atom_Å": {"HSE06": 0.31, "DD-r²SCAN": 0.31, "HISS": 0.33, "r²SCAN": 0.25}, "part_of_each_relaxation_energy_from_ions_beyond_the_cell_eV": 0.03, "states": [{"charge": -1, "net_spin_μB": 2, "structure_in_HSE06": "A 4-fold site of Al is empty.", "relaxation_energy_eV": {"HSE06": 0.27, "DD-r²SCAN": 0.28, "HISS": 0.33, "r²SCAN": 0.17}, "phonon_energy_meV": {"HSE06": 14, "DD-r²SCAN": 15, "HISS": 15, "r²SCAN": 14}, "Huang_Rhys_factor": {"HSE06": 18.0, "DD-r²SCAN": 18.0, "HISS": 21.0, "r²SCAN": 11.0}}, {"charge": -2, "net_spin_μB": 1, "structure_in_HSE06": "A 4-fold site of Al is empty.", "relaxation_energy_eV": {"HSE06": 0.3, "DD-r²SCAN": 0.31, "HISS": 0.39, "r²SCAN": 0.2}, "phonon_energy_meV": {"HSE06": 15, "DD-r²SCAN": 15, "HISS": 15, "r²SCAN": 15}, "Huang_Rhys_factor": {"HSE06": 19.0, "DD-r²SCAN": 19.0, "HISS": 24.0, "r²SCAN": 12.0}}], "electron_capture": {"reaction": "v_Al(-1) + e⁻ → v_Al(-2)", "centre": "repulsive", "energy_released_eV": {"HSE06": 1.04, "DD-r²SCAN": 1.18, "HISS": 1.09, "r²SCAN": 0.94}, "barrier_rests_on_an_extended_curve_in": "HSE06, DD-r²SCAN, HISS and r²SCAN", "barrier_on_the_curves_eV": {"HSE06": "0.5 to 1.2, by where the extension begins", "DD-r²SCAN": "0.7 to 1.6, by where the extension begins", "r²SCAN": "0.9 to 1.4, by where the extension begins"}, "Marcus's_barrier_eV": {"HSE06": 0.52, "DD-r²SCAN": 0.67, "HISS": 0.36, "r²SCAN": 0.76}, "emitted_light_eV": {"HSE06": 0.75, "DD-r²SCAN": 0.87, "HISS": 0.7, "r²SCAN": 0.74}, "its_width_at_0_K_eV": {"HISS": 0.18, "r²SCAN": 0.12}, "absorbed_light_that_frees_the_carrier_eV": {"HSE06": 1.31, "DD-r²SCAN": 1.46, "HISS": 1.42, "r²SCAN": 1.12}, "direct_multiphonon_cross_section_at_300_K_cm²": {"HISS": 2.3e-22}, "in_HSE06": {"coupling_eV_per_u½Å": 0.0041, "coupling_taken_at": "v_Al(-2)", "Sommerfeld_factor_at_300_K": 0.018}}, "hole_capture": {"reaction": "v_Al(-2) + h⁺ → v_Al(-1)", "centre": "attractive", "energy_released_eV": {"HSE06": 1.04, "DD-r²SCAN": 1.17, "HISS": 1.29, "r²SCAN": 0.87}, "barrier_rests_on_an_extended_curve_in": "HSE06, DD-r²SCAN and HISS", "barrier_on_the_curves_eV": {"r²SCAN": "not found, as the level stops moving"}, "Marcus's_barrier_eV": {"HSE06": 0.51, "DD-r²SCAN": 0.66, "HISS": 0.59, "r²SCAN": 0.61}, "emitted_light_eV": {"HSE06": 0.77, "DD-r²SCAN": 0.89, "HISS": 0.96, "r²SCAN": 0.69}, "its_width_at_0_K_eV": {"HSE06": 0.14, "DD-r²SCAN": 0.15, "HISS": 0.16, "r²SCAN": 0.11}, "absorbed_light_that_frees_the_carrier_eV": {"HSE06": 1.34, "DD-r²SCAN": 1.48, "HISS": 1.68, "r²SCAN": 1.07}, "doubts_on_the_cross_section": "In HSE06 the capture releases over three times its relaxation energy, where one vibration gives far too little, and other routes usually take over. An attractive centre often captures much faster through its hydrogen-like states.", "direct_multiphonon_cross_section_at_300_K_cm²": {"HSE06": 1.6e-22, "DD-r²SCAN": 1.2e-24, "HISS": 1.1e-24}, "its_range_among_the_hybrids_in_decades": 2.2, "in_HSE06": {"coupling_eV_per_u½Å": 0.019, "coupling_taken_at": "v_Al(-2)", "Sommerfeld_factor_at_300_K": 16.0, "coefficient_at_300_K_cm³_per_s": 1.9e-15, "cross_section_cm²": {"150 K": "under 1e-24", "450 K": 1.3e-20}, "its_activation_energy_near_300_K_eV": 0.27}}, "agreement_between_methods": {"the_level_lies": {"in the gap's lower half": "HSE06, DD-r²SCAN and r²SCAN", "in the gap's upper half": "HISS"}, "the_electron's_capture_is": {"inverted": "HSE06, DD-r²SCAN, HISS and r²SCAN"}, "the_hole's_capture_is": {"inverted": "HSE06, DD-r²SCAN, HISS and r²SCAN"}, "range_of_λ_among_the_hybrids_as_percent_of_its_mean": 26}, "atoms_in_HSE06": {"orbital_that_takes_the_carrier": "By Löwdin's projections at x = 0.5 and one k-point, which can make like atoms differ, it has 45% on As4 (mostly p), 10% on As1 (mostly p) and 6% on As2 (mostly p), and 7% on the half of the atoms that is furthest from the defect.", "bonds_and_near_distances_that_change_most_Å_from_-1_to_-2": ["As3–As4 4.125 → 3.842", "As4–As2 3.838 → 3.642", "As1–As4 3.837 → 3.642", "Al1–As4 2.455 → 2.410", "Al2–As4 2.455 → 2.410", "Al1–As7 2.450 → 2.487", "As8–Al2 2.450 → 2.487", "Al3–As6 2.452 → 2.486", "Al3–As5 2.452 → 2.486"], "shortest_distances_between_a_vacancy's_neighbours_Å": ["As–As 3.66 → 3.64 (4.02 in the perfect crystal)", "As–As 3.84 → 3.64 (4.02 in the perfect crystal)", "As–As 3.84 → 3.64 (4.02 in the perfect crystal)", "As–As 3.84 → 3.84 (4.02 in the perfect crystal)", "As–As 3.84 → 3.84 (4.02 in the perfect crystal)", "As–As 4.13 → 3.84 (4.02 in the perfect crystal)"], "columns": "atom | place at x = 0, in Å from the defect's middle | move to x = 1, in Å | moments at x = 0 and 1, in μB | Bader charges likewise", "nearest_atoms": ["As1 | 1.22 1.29 1.29 | 0.04 -0.03 0.02 | 0.09 0.03 | -1.85 -1.87", "As2 | 1.22 -1.29 -1.29 | 0.04 -0.02 0.03 | 0.09 0.03 | -1.85 -1.87", "As3 | -1.45 -1.46 1.46 | -0.01 0.01 -0.01 | 0.58 0.58 | -1.51 -1.49", "As4 | -1.45 1.46 -1.46 | 0.13 -0.20 0.20 | 0.58 0.03 | -1.51 -1.87", "Al1 | -2.81 -0.04 -2.85 | 0.04 0.13 0.06 | 0.03 0.00 | 2.06 2.04", "Al2 | -2.81 2.85 0.04 | 0.04 -0.06 -0.13 | 0.03 0.00 | 2.06 2.04", "Al3 | 0.04 2.84 -2.84 | -0.14 -0.09 0.09 | 0.03 0.01 | 2.07 2.04", "As5 | 1.44 1.40 -4.25 | -0.04 0.01 0.04 | 0.00 0.00 | -2.07 -2.07", "As6 | 1.44 4.25 -1.40 | -0.03 -0.04 -0.01 | 0.00 0.00 | -2.07 -2.07", "As7 | -1.40 -1.45 -4.26 | -0.02 0.04 0.03 | 0.00 0.00 | -2.07 -2.07", "As8 | -1.40 4.26 1.45 | -0.02 -0.03 -0.04 | 0.00 0.00 | -2.07 -2.07"]}, "curves_in_HSE06": {"columns": "x | Q in u½Å | the cell's energy in eV above its own minimum, of v_Al(-1) | of v_Al(-2). Brackets mark a point that the curve leaves out, as one charge's electrons are changing their state there or before it, and a dash one that wasn't obtained.", "points": ["-2.77 | -9.68 | 2.585 | –", "-2.04 | -7.12 | 1.395 | –", "-1.37 | -4.78 | 0.614 | –", "-0.73 | -2.54 | 0.165 | (0.501)", "0.00 | 0.00 | 0.000 | (0.270)", "0.25 | 0.87 | 0.017 | 0.170", "0.50 | 1.75 | 0.065 | 0.078", "0.75 | 2.62 | 0.139 | 0.020", "1.00 | 3.50 | 0.237 | 0.000", "1.67 | 5.83 | (0.402) | 0.143", "2.36 | 8.26 | – | 0.604", "3.07 | 10.72 | – | 1.394", "3.83 | 13.40 | – | 2.545"]}, "host_crystal": {"primitive_cell_Å": ["2.8394 -2.8394 0.0000", "-2.8394 0.0000 -2.8393", "2.8394 2.8394 0.0000"], "supercell_matrix": [[-3, -6, -3], [-3, 0, 3], [-3, 0, -3]], "nearest_image_Å": 17, "means_over_directions_in_r²SCAN": {"optical_permittivity": 8.26, "static_permittivity": 10.3, "mean_longitudinal_optical_phonon_meV": 49}, "masses_of_one_band_and_valley_in_HSE06": {"electron": {"density_of_states": 0.35, "harmonic_mean": 0.31}, "hole": {"density_of_states": 0.94, "harmonic_mean": 0.25}}}, "notes_on_the_results": {"notes_with_values_in_HSE06_unless_they_name_another_method": ["In the search for starts v_Al(-1) had another spin within 0.1 eV, so its spin is undecided.", "In HSE06 and DD-r²SCAN the range of the electron's barrier includes an extension from a point at which two orbitals seem to mix, which tends to be too high.", "In HSE06 and DD-r²SCAN the carrier changes its orbital on the defect between the minima. The curves keep to one orbital, so barriers beyond that change are less sure.", "In r²SCAN the level stops moving along the line before it reaches the valence band. An excited state, which an extended curve may follow, or other motions could still take it there, so this doesn't show that holes are captured slowly."]}, "run_times": ["HSE06 relaxation and search for lower electronic states in our DFT code, 3 runs (215 atoms): 33 to 51 s each on one H100.", "HSE06 in our DFT code: both charges' relaxations, the points of both curves, and the searches for lower electronic states (215 atoms): 295 s on one H100.", "HSE06 relaxation of the perfect supercell, and band edges in the primitive cell, in our DFT code (216 atoms): 13 s on one H100.", "HSE06 electron–phonon couplings with the band edges in our DFT code (215 atoms): 229 s on one H100.", "DD-r²SCAN in our DFT code: both charges' relaxations, the points of both curves, and the searches for lower electronic states (215 atoms): 553 s on one H100.", "DD-r²SCAN relaxation of the perfect supercell, and band edges in the primitive cell, in our DFT code (216 atoms): 24 s on one H100.", "HISS in our DFT code: both charges' relaxations, the points of both curves, and the searches for lower electronic states (215 atoms): 331 s on one H100.", "HISS relaxation of the perfect supercell, and band edges in the primitive cell, in our DFT code (216 atoms): 28 s on one H100.", "r²SCAN in our DFT code: both charges' relaxations, the points of both curves, and the searches for lower electronic states (215 atoms): 2,972 s on 32 vCPUs (AMD EPYC 9755).", "r²SCAN relaxation of the perfect supercell, and band edges in the primitive cell, in our DFT code (216 atoms): 75 s on 32 vCPUs (Intel Xeon)."]}